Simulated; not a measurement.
{"material": "amorphous In₅₈Zn₂₄Ga₁₈ oxide", "family": "amorphous oxide semiconductors", "design": {"base": "In", "second": "Zn", "second_percent": 24, "third": "Ga", "third_percent": 18, "fourth": null, "fourth_percent": 0}, "nominal_atomic_percent": {"Ga": 7.56, "In": 24.37, "O": 57.98, "Zn": 10.08}, "method": "One cell of this glass, which learned potentials quenched from the melt and DFT then relaxed. One cell's values scatter about the glass's. Springs kept the hot anions from pairing. So fast a quench leaves more disorder than a real glass has, and the composition may really crystallise or unmix. VASP then calculated the cells in r²SCAN+rVV10 at one k-point, without spin. A cell counts as relaxed if no force is over 0.15 eV/Å. A learned potential proposes how the ions follow a strain or a field, and directions in which it slides are pinned. That can leave one cell's modulus a fifth too high. The moduli are Voigt's averages, an upper bound. Neighbours are counted within 1.32 times the cation's usual distance to its three nearest anions, and their means are over the cations. The mean bond length averages each kind of bond's median. The formation energy is from the elements' crystals and molecules, whose runs had their own cutoff and k-meshes, with no correction. The electrons' responses are plain r²SCAN's. The spectrum is of independent electrons on a finer mesh, with the empty bands raised by HSE06's shift. Tauc's line is fitted where α is 30,000 to 200,000 per cm, and no gap is given where it ends well below the cells' lowest transitions. The index is at 633 nm, from ε∞ in a finite field, with that spectrum's dispersion.", "check_against_measurements": {"summary": "Against measurements on dense films and bulk glasses of oxides and oxynitrides, this method's mean error, and its root-mean-square error in a change, were: density 1% low and 5% (45 cases); Young's modulus 18% low and 21% (29 cases); index 1% high and 3% (34 cases); dielectric constant κ 3% low and 37% (76 cases); Tauc gap 13% low and 23% (31 cases, and 1 with no value). Over amorphous materials of all sorts, they were 1% high and 2% for 50 bond lengths, and 1% high and 13% for 53 coordination numbers. No formation energy or thermal conductivity was compared.", "properties": {"density": {"bar": "met", "least_change_taken_as_resolved": "12%"}, "Young's modulus": {"bar": "missed, with an error in a change of 21% (23% among films), against a bar of 11% and 64% for predicting no change", "least_change_taken_as_resolved": "26%"}, "refractive index": {"bar": "missed, with an error in a change of 4.1% among films, against a bar of 3.5% and 19% for predicting no change", "least_change_taken_as_resolved": "7%"}, "dielectric constant κ": {"bar": "missed, with an error in a change of 37% (45% among films), against a bar of 15% and 90% for predicting no change", "least_change_taken_as_resolved": "57%"}, "mean bond length": {"bar": "missed, with an error in a change of 2.7% among films, against a bar of 2% and 22% for predicting no change", "least_change_taken_as_resolved": "4%"}, "mean coordination number": {"bar": "missed, with an error in a change of 13% (15% among films), against a bar of 10% and 69% for predicting no change", "least_change_taken_as_resolved": "17%"}}}, "atoms_in_the_cell": {"Ga": 8, "In": 24, "O": 58, "Zn": 10}, "density_g_per_cm3": 6.445, "youngs_modulus_gpa": 99.006, "mean_coordination": 5.095, "mean_bond_length_angstrom": 2.083, "formation_energy_ev_per_atom": -1.762, "bulk_modulus_gpa": 100.337, "shear_modulus_gpa": 37.066, "failures": [], "structure_from_the_learned_potential": {"cubic_cell_side_angstrom": 10.841, "positions_angstrom": {"Ga": [[3.724, 10.438, 5.119], [3.795, 9.151, 2.576], [2.961, 2.835, 4.764], [6.584, 1.067, 5.378], [4.07, 4.982, 6.886], [5.832, 4.217, 3.554], [9.574, 2.359, 9.098], [8.089, 6.543, 3.272]], "In": [[9.762, 1.141, 6.294], [3.7, 0.494, 10.564], [0.864, 10.327, 2.452], [4.213, 2.1, 7.717], [8.25, 4.041, 5.849], [7.051, 0.716, 8.898], [9.173, 7.951, 0.178], [3.927, 5.4, 9.794], [8.667, 1.978, 3.186], [9.976, 6.53, 7.168], [0.172, 4.237, 3.89], [1.136, 4.06, 7.3], [0.98, 0.228, 8.459], [2.581, 7.932, 7.541], [0.402, 2.273, 0.87], [5.848, 8.939, 0.162], [3.162, 6.684, 4.291], [6.151, 2.641, 0.601], [0.842, 5.189, 10.398], [1.9, 8.427, 0.06], [6.462, 7.076, 5.672], [8.738, 4.677, 0.77], [0.37, 7.209, 2.596], [7.039, 6.596, 8.83]], "O": [[4.02, 8.576, 4.349], [1.85, 3.789, 0.749], [9.858, 3.507, 2.157], [8.801, 0.08, 7.947], [0.727, 5.837, 8.374], [5.391, 0.127, 4.415], [6.912, 2.749, 4.627], [2.603, 4.344, 5.782], [8.083, 1.911, 10.288], [8.962, 7.493, 8.976], [7.504, 8.031, 4.169], [3.374, 1.447, 5.867], [5.559, 2.217, 9.432], [3.665, 9.398, 0.512], [2.822, 1.061, 8.86], [7.167, 5.325, 4.367], [10.099, 0.784, 2.05], [6.644, 8.302, 7.432], [1.495, 9.024, 8.944], [1.922, 0.778, 1.054], [0.155, 2.268, 7.732], [1.625, 7.378, 5.809], [9.685, 2.709, 4.845], [5.468, 3.782, 7.1], [10.557, 0.971, 10.032], [10.163, 3.726, 10.228], [4.706, 5.727, 2.803], [3.579, 9.645, 6.815], [8.329, 2.786, 7.625], [9.587, 8.354, 6.296], [7.901, 9.566, 10.793], [0.548, 10.68, 6.439], [7.386, 4.816, 9.922], [7.773, 6.64, 1.444], [10.637, 9.057, 3.763], [8.296, 0.314, 4.924], [4.717, 6.036, 5.518], [5.623, 6.975, 10.349], [0.029, 8.886, 0.946], [7.82, 5.836, 6.977], [10.397, 4.823, 6.025], [4.712, 1.272, 1.337], [10.319, 6.237, 0.747], [5.444, 10.282, 9.469], [4.223, 3.201, 3.426], [4.04, 6.521, 8.038], [2.447, 6.468, 10.745], [4.712, 4.329, 0.47], [1.572, 2.607, 3.581], [2.144, 8.285, 2.295], [9.816, 6.082, 3.605], [2.837, 10.711, 3.419], [7.358, 1.139, 1.857], [3.064, 3.99, 8.344], [1.726, 5.602, 3.186], [5.942, 0.734, 7.07], [5.619, 9.139, 2.168], [6.96, 4.011, 1.971]], "Zn": [[0.552, 8.966, 5.596], [5.277, 9.67, 7.6], [8.83, 0.359, 0.564], [8.557, 9.069, 7.778], [5.869, 5.851, 1.2], [3.205, 4.557, 1.97], [8.844, 9.292, 4.602], [5.944, 0.14, 2.587], [6.767, 3.618, 8.547], [3.098, 1.645, 2.439]]}}, "structure_relaxed_by_dft": {"cubic_cell_side_angstrom": 10.804, "positions_angstrom": {"Ga": [[3.7, 10.433, 5.187], [3.852, 9.056, 2.627], [2.916, 2.815, 4.735], [6.551, 1.092, 5.403], [4.066, 4.933, 6.807], [5.758, 4.319, 3.581], [9.551, 2.368, 9.077], [8.061, 6.554, 3.282]], "In": [[9.702, 1.172, 6.3], [3.713, 0.484, 10.558], [0.842, 10.352, 2.498], [4.19, 2.094, 7.734], [8.163, 4.07, 5.828], [7.039, 0.706, 8.891], [9.195, 7.964, 0.15], [3.981, 5.36, 9.713], [8.586, 2.051, 3.169], [9.883, 6.496, 7.158], [0.149, 4.201, 3.899], [1.114, 4.064, 7.281], [0.964, 0.202, 8.445], [2.454, 7.775, 7.562], [0.423, 2.279, 0.891], [5.886, 8.886, 0.205], [3.079, 6.614, 4.191], [6.132, 2.646, 0.636], [0.877, 5.19, 10.306], [1.963, 8.375, 0.107], [5.982, 7.457, 5.305], [8.716, 4.709, 0.747], [0.383, 7.166, 2.59], [6.95, 6.594, 8.69]], "O": [[4.232, 8.43, 4.434], [1.867, 3.756, 0.665], [9.832, 3.522, 2.114], [8.777, 0.05, 7.943], [0.815, 5.948, 8.287], [5.362, 0.121, 4.438], [6.848, 2.772, 4.628], [2.545, 4.316, 5.745], [8.06, 1.947, 10.271], [8.863, 7.527, 8.932], [7.501, 8.103, 4.089], [3.35, 1.448, 5.873], [5.524, 2.181, 9.444], [3.685, 9.359, 0.592], [2.817, 1.004, 8.849], [7.11, 5.397, 4.383], [10.053, 0.823, 2.089], [6.542, 8.266, 7.235], [1.48, 8.972, 8.964], [1.926, 0.749, 1.086], [0.17, 2.26, 7.721], [1.662, 7.351, 5.705], [9.622, 2.729, 4.829], [5.461, 3.746, 7.111], [10.532, 0.985, 10.034], [10.122, 3.803, 10.12], [4.69, 5.774, 2.71], [3.481, 9.534, 6.815], [8.288, 2.708, 7.583], [9.592, 8.318, 6.25], [7.912, 9.57, 0.005], [0.538, 10.669, 6.414], [7.304, 4.844, 9.928], [7.779, 6.662, 1.423], [10.643, 9.024, 3.752], [8.257, 0.341, 4.931], [4.679, 5.846, 5.333], [5.591, 6.977, 10.257], [0.13, 8.846, 1.019], [7.889, 5.696, 7.084], [10.377, 4.808, 6.012], [4.709, 1.25, 1.38], [10.336, 6.255, 0.703], [5.446, 10.213, 9.475], [4.179, 3.235, 3.411], [4.076, 6.483, 7.932], [2.5, 6.435, 10.645], [4.703, 4.296, 0.456], [1.531, 2.486, 3.559], [2.316, 8.002, 2.424], [9.784, 6.059, 3.589], [2.839, 10.548, 3.466], [7.324, 1.149, 1.855], [3.034, 3.972, 8.313], [1.676, 5.464, 3.122], [5.887, 0.707, 7.084], [5.667, 9.078, 2.209], [6.956, 4.015, 2.005]], "Zn": [[0.588, 8.95, 5.588], [5.178, 9.618, 7.632], [8.821, 0.394, 0.588], [8.453, 9.034, 7.636], [5.901, 5.819, 1.134], [3.197, 4.539, 1.903], [8.857, 9.302, 4.6], [5.948, 0.13, 2.617], [6.783, 3.613, 8.551], [3.109, 1.601, 2.468]]}}, "run_times": ["melt and quench on the learned potential PET-MAD-S 1.6 (with VASP's single points, to correct its pressure), 6 runs (100 atoms): 1,924 to 5,469 s each on 16 vCPUs (AMD EPYC, Intel Xeon).", "r²SCAN+rVV10 relaxation in VASP, 6 runs (100 atoms): 2,197 to 15,245 s each on 16 vCPUs (AMD EPYC, Intel Xeon).", "r²SCAN response to a field in VASP, 3 runs (100 atoms): 2,860 to 3,210 s each on 16 vCPUs (AMD EPYC).", "r²SCAN+rVV10 force constants in VASP, 3 runs (100 atoms): 1,662 to 1,717 s each on 16 vCPUs (AMD EPYC, Intel Xeon).", "r²SCAN+rVV10 elastic constants in VASP, 5 runs (100 atoms): 2,500 to 3,728 s each on 16 vCPUs (AMD EPYC, Intel Xeon).", "HSE06 levels in VASP, 3 runs (100 atoms): 272 to 500 s each on 16 vCPUs (AMD EPYC, Intel Xeon).", "r²SCAN optical spectrum in VASP, 3 runs (100 atoms): 1,981 to 2,038 s each on 16 vCPUs (AMD EPYC)."]}